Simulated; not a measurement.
{"formula": "Ba6ZrS8", "space_group": "Fm-3m", "property": "electronic permittivity and Born charges", "method": {"name": "HSE06 perturbation theory, with the ions held, on the structure from r²SCAN+rVV10", "program": "dft", "known_error": "In our tests of HSE06 on 19 crystals without moments, the electronic permittivity was typically 2% from the measured one, and at worst 35% too low."}, "notes": ["The indices and the reflectance, at normal incidence, hold well below the gap and above the vibrations, and the polarisability is by Clausius and Mossotti's relation.", "Tensors have x along a and y in the plane of a and b, and a Born tensor is that of the atom at its site's listed position, with a row for each direction of the field. An element's sites are numbered in the structure's order.", "The structure's stability wasn't tested in HSE06.", "The remaining notes are on the crystal's structure and ground state.", "The gap in r²SCAN+rVV10 is typically 20 to 30% too narrow, by our tests."], "values": {"electronic_permittivity": 4.29, "refractive_index": 2.07, "principal_refractive_indices": [2.07, 2.07, 2.07], "birefringence": 0.0, "reflectance_below_the_gap": 0.122, "electronic_polarisability_Å3_per_formula_unit": 61.2, "electronic_permittivity_tensor": [[4.29, 0, 0], [0, 4.29, 0], [0, 0, 4.29]], "born_charges_e": [{"site": "Ba", "mean": 2.58, "tensor": [[2.62, 0, 0], [0, 2.56, 1.09], [0, 1.09, 2.56]]}, {"site": "Zr", "mean": 4.4}, {"site": "S1", "mean": -2.5}, {"site": "S2", "mean": -2.48, "tensor": [[-2.98, 0, 0], [0, -2.24, 0], [0, 0, -2.24]]}]}, "structure": {"cell": {"a": 12.519}, "sites": [["Ba", "24d", 0, 0.25, 0.25], ["Zr", "4a", 0, 0, 0], ["S", "8c", 0.25, 0.25, 0.25], ["S", "24e", 0.2103, 0, 0]], "relaxed_in": "r²SCAN+rVV10", "starting_structure": "a calculated one, made by putting other elements into a structure from the Materials Project or the Crystallography Open Database and relaxing it with the learned potential PET-OMat"}, "ground_state": {"method": "r²SCAN+rVV10", "program": "dft", "energy_above_hull_meV_per_atom": 46, "magnetic_order": "none"}, "run_times": {"this_property": ["HSE06 single point (15 atoms, 2×2×2 k-mesh): 13 s on 16 vCPUs (AMD EPYC).", "HSE06 DFPT permittivity and Born charges with their ground state (15 atoms, 2×2×2 k-mesh, further k-points of its own for the field's response): 68 s on 16 vCPUs (AMD EPYC).", "Together these used 22 vCPU-minutes."]}}